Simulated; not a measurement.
{"subject": "Diffusion of one Mn adatom on W(110) under 1.5% of biaxial compression", "series": ["Adatoms on W(110) under 1.5% of biaxial compression, in which the adatom changes", "Mn adatoms on W(110), under strain, in which the biaxial strain changes"], "substrate": "The cell has W₆₄ and one adatom, in 10.79 × 10.79 Å at 109°, and is 22.2 Å high. It was cut from the bcc crystal (a = 3.162 Å in r²SCAN+rVV10), with close-packed rows along x, and its lowest 32 atoms are held. The clean slab was relaxed in each semilocal method, also from one random shake, which found nothing lower by over 0.02 eV. No other reconstruction was tried, whatever the real face does.", "method": {"r²SCAN+rVV10": "Plane-wave PAW in the DFT code, with a cutoff of 510 eV (the middle of a smooth one), 3 × 3 k-points centred on Γ, Gaussian smearing of 0.15 eV extrapolated to zero, and a dipole correction. Spin is collinear, with a free moment. Each site and saddle is converged to 0.03 eV/Å on DFT's own forces, and each saddle's DFT curvature along its path is negative or nearly zero, unless a doubt says otherwise. Forces had an SCF tolerance of 1e-6 eV an atom, which is looser than the default. Each energy had the default, and the program's search for lower electronic states.", "PBEsol": "Converged in the same way at its own lattice constant (-0.2%), with a cutoff of 420 eV. Its points began at r²SCAN+rVV10's, and it had no search of its own for other sites or paths.", "RPBE": "Converged in the same way at its own lattice constant (+1.1%), with a cutoff of 420 eV. Its points began at r²SCAN+rVV10's, and it had no search of its own for other sites or paths.", "search": "The learned potential PET-OMat-S v1.0.0, corrected to this case's 21 r²SCAN+rVV10 points, proposed the structures. From 6 unlike places it found 1 site and traced 2 paths between sites, and 6 exchanges with one surface atom, of which DFT followed the lowest if it came within about 0.6 eV of the hops. Every energy here is DFT's, but which sites a saddle joins, and the stability of each point in other directions, rest on that corrected potential. An exchange that DFT didn't follow can still end far below the adatom's lowest site.", "left_out": "The energies have no zero-point or thermal part, and no spin–orbit coupling. The cell is neutral, and the surface has no defects but those named."}, "known_errors": ["No measurement on a strained, capped, alloyed or partly covered metal was compared. Against 87 measured barriers on flat faces, mostly of metals, r²SCAN+rVV10's median error is 26% (0.08 eV), more often too high than too low, which misses our mark of 20%. Between cases that share an adatom or a substrate and differ by over 0.1 eV, it has the right order in 169 of 186 pairs, with a mean error of 47% of the mean difference. The measurements have errors too, and those of different laboratories sometimes differ severalfold. On the 67 that all three have, the median errors are 25% in r²SCAN+rVV10, 26% in PBEsol and 19% in RPBE.", "Against 26 measured adsorption energies of metal atoms, nearly all on metals, r²SCAN+rVV10's median error is 26% (0.53 eV; always guessing the measured median gives 15%), and it binds too strongly in 21. That misses our mark of 10%.", "A harder search from other starts, begun on another potential, was made for 24 random cases of this sort. It changed none of 31 barriers by over 0.03 eV, and 2 more had a value in only one of the searches. Rearranged structures are only met by chance, and it met one over 0.1 eV below the usual search's lowest in 1 of those cases. In one its lowest site was 1.6 eV (20%) higher.", "In 15 random cases on flat metals, two more layers with a finer k-mesh and more vacuum changed barriers by a mean of 0.01 eV (2% of their mean size) and at most 0.03 eV, and adsorption energies by a mean of 0.04 eV (1% or less of their mean size) and at most 0.14 eV. In 1 case the larger cell gave no barrier. In one more the two cells' lowest sites were unlike structures, 2.8 eV apart.", "In 11 random cases on flat metals, a wider cell changed barriers by a mean of 0.01 eV (3% of their mean size) and at most 0.07 eV, and adsorption energies by a mean of 0.04 eV (1% of their mean size) and at most 0.11 eV. In one more the two cells' lowest sites were unlike structures, 1.1 eV apart."], "meanings": "An adsorption energy is from the clean slab and the free atom, and is negative where the atom binds. A barrier for hopping is the highest saddle on the lowest route that was found from the adatom's lowest site to a copy of it, less that site's energy. A structure counts as rearranged, and not as a site, if an atom of the slab has left its place, or if the adatom lies over 2 Å below where it would touch the slab from above (by covalent radii).", "energies_eV": {"barrier for hopping, in the easiest direction": {"r²SCAN+rVV10": 0.34, "PBEsol": 0.417, "RPBE": 0.339}, "adsorption energy": {"r²SCAN+rVV10": -3.529, "PBEsol": -3.931, "RPBE": -3.078}}, "agreement_between_methods": ["The barrier for hopping spans 0.078 eV among these 3 methods, or 21% of their mean size.", "The adsorption energy spans 0.853 eV among these 3 methods, or 24% of their mean size.", "They agree on the sign of each energy that more than one of them gives."], "rates_per_second": {"about": "At 25, 100, 250 and 400 °C, for crossing one copy of that saddle from the site that its barrier counts from, by transition-state theory with no tunnelling or recrossing. Every method takes r²SCAN+rVV10's prefactors, which treat the adatom alone, on a held slab, as a quantum harmonic oscillator. The prefactors haven't been checked against measurements, and an error of 0.1 eV in a barrier changes a rate 49-fold at 25 °C and 5.6-fold at 400 °C.", "hopping, in the easiest direction": {"prefactor": "2.5e12, 2.5e12, 2.5e12, 2.5e12 (from vibrations of 2.2, 3.3 and 5.7 THz at the site, and 3.0 and 5.6 THz across the saddle)", "r²SCAN+rVV10": "4.5e6, 6.4e7, 1.3e9, 7.1e9", "PBEsol": "2.2e5, 5.8e6, 2.4e8, 1.9e9", "RPBE": "4.7e6, 6.6e7, 1.4e9, 7.2e9", "fastest_over_slowest": "21, 11, 5.6, 3.8"}}, "routes_in_r²SCAN+rVV10": {"barrier for hopping, in the easiest direction": "Routes of this height span the whole plane. On the corrected potential one of them has 1 move, of 2.7 Å, and advances by (-2.7, 0.0) Å."}, "sites_and_saddles_in_r²SCAN+rVV10": {"lowest site": {"place": "a long bridge (the lattice's own site)", "nearest_neighbours_A": "2 W at 2.60, 2 W at 2.97", "height_over_the_clean_slab's_outermost_atom_A": 2.06, "most_displaced_atom_of_the_slab": "W, by 0.05 Å", "adatom's_Bader_charge_e": 0.32, "adatom's_Hirshfeld_moment_muB": 4.26, "cell's_moment_muB": 3.18, "change_in_the_work_function_eV": -0.59, "atoms_around_the_adatom_A": "Mn 0.00 0.00 0.00; W 0.91 1.30 -2.06; W -0.92 -1.30 -2.06; W 1.78 -1.26 -2.02; W -1.79 1.26 -2.02; W 0.00 0.00 -4.26"}, "saddle of the hop": {"energy_over_the_lowest_site_eV": 0.34, "place": "a short bridge", "nearest_neighbours_A": "2 W at 2.58", "height_over_the_clean_slab's_outermost_atom_A": 2.17, "most_displaced_atom_of_the_slab": "W, by 0.05 Å", "adatom's_Bader_charge_e": 0.35, "adatom's_Hirshfeld_moment_muB": 4.37, "cell's_moment_muB": 3.5, "change_in_the_work_function_eV": -0.66, "adatom's_rough_share_of_the_motion_along_the_path": 0.99, "atoms_around_the_adatom_A": "Mn 0.00 0.00 0.00; W 0.45 -1.32 -2.17; W -0.45 1.32 -2.17; W 2.24 1.26 -2.14; W -2.24 -1.26 -2.14; W 3.14 -1.28 -2.15; W -3.14 1.28 -2.15"}}, "clean_surface": {"work_function_eV": {"r²SCAN+rVV10": 5.06, "PBEsol": 4.96, "RPBE": 4.74}, "top_layer's_d_band_centre_from_the_Fermi_level_eV": {"r²SCAN+rVV10": {"W": -0.02}}}, "free_atom": {"moment_muB": {"r²SCAN+rVV10": 5.0, "PBEsol": 5.0, "RPBE": 5.0}}, "run_times": ["r²SCAN+rVV10 relaxation of a bulk metal in the DFT code (1 atoms): 9 s on 8 vCPUs (AMD EPYC).", "r²SCAN+rVV10 relaxation of a clean slab (64 atoms): 350 s on 16 vCPUs (AMD EPYC).", "search for sites and paths on the learned potential PET-OMat-S v1.0.0 (65 atoms): 76 s on 8 vCPUs (Intel Xeon).", "r²SCAN+rVV10 single points that steer the search in the DFT code, 5 runs (65 atoms): 144 to 549 s each on 16 vCPUs (AMD EPYC 9755, Intel Xeon, Intel Xeon 6975P-C, Intel Xeon Platinum 8259CL).", "search for sites and paths on the learned potential PET-OMat-S v1.0.0, corrected to the DFT points so far, 3 runs (65 atoms): 163 to 298 s each on 8 vCPUs (AMD EPYC, Intel Xeon).", "r²SCAN+rVV10 points that settle a minimum, and its search for lower states, in the DFT code (65 atoms): 633 s on 16 vCPUs (Intel Xeon).", "r²SCAN+rVV10 points that settle a saddle, and its search for lower states, in the DFT code (65 atoms): 4,564 s on 16 vCPUs (Intel Xeon).", "r²SCAN+rVV10 single point of a clean slab, with the search for lower states, in the DFT code (64 atoms): 817 s on 16 vCPUs (Intel Xeon).", "r²SCAN+rVV10 states of a free atom in the DFT code (1 atoms): 39 s on 8 vCPUs (AMD EPYC).", "r²SCAN+rVV10 single points for the adatom's vibrations in the DFT code, 2 runs (65 atoms): 969 to 1,105 s each on 16 vCPUs (Intel Xeon 6975P-C).", "PBEsol relaxation of a bulk metal in the DFT code (1 atoms): 8 s on 8 vCPUs (AMD EPYC).", "PBEsol relaxation of a clean slab, 2 runs (64 atoms): 19 to 473 s each on 16 vCPUs (AMD EPYC, AMD EPYC 9755).", "PBEsol single point of a clean slab, with the search for lower states, in the DFT code (64 atoms): 272 s on 16 vCPUs (Intel Xeon 6975P-C).", "PBEsol states of a free atom in the DFT code (1 atoms): 10 s on 8 vCPUs (AMD EPYC).", "PBEsol points that settle a minimum, and its search for lower states, in the DFT code (65 atoms): 392 s on 16 vCPUs (Intel Xeon).", "PBEsol points that settle a saddle, and its search for lower states, in the DFT code (65 atoms): 1,350 s on 16 vCPUs (Intel Xeon).", "RPBE relaxation of a bulk metal in the DFT code (1 atoms): 7 s on 8 vCPUs (AMD EPYC).", "RPBE relaxation of a clean slab, 2 runs (64 atoms): 35 to 199 s each on 16 vCPUs (AMD EPYC, Intel Xeon 6975P-C).", "RPBE single point of a clean slab, with the search for lower states, in the DFT code (64 atoms): 560 s on 16 vCPUs (Intel Xeon).", "RPBE states of a free atom in the DFT code (1 atoms): 13 s on 8 vCPUs (AMD EPYC).", "RPBE points that settle a minimum, and its search for lower states, in the DFT code (65 atoms): 456 s on 16 vCPUs (AMD EPYC).", "RPBE points that settle a saddle, and its search for lower states, in the DFT code (65 atoms): 1,174 s on 16 vCPUs (AMD EPYC)."]}